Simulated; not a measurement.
{"formula": "RbTlCr2O8", "space_group": "P-3", "property": "relaxed structure and formation energy", "method": {"name": "r²SCAN", "program": "dft", "known_error": "On oxides and halides in our tests, it missed measured formation enthalpies by 0.07 eV per atom and volumes by 1% on average. Its competing phases and elements may have used any of our builds. Put on one zero, their energies agreed within 0.13 meV per atom in nine of ten, but about one magnetic run in fifty ended in another state."}, "notes": ["A learned potential took the relaxation's first steps, and DFT finished it. No distortion of lower symmetry was looked for, except any that an order of spins or orbitals brings, so the crystal may be unstable against one.", "The values with spin–orbit coupling rest on a further run, with no atom moved. All the others leave it out.", "The hull is built from a list of measured and predicted phases of these elements, in the same method. Most of those were relaxed by a learned potential and then loosely by DFT, which in a few left the potential's cell as it was.", "In our tests the cohesive energies of 22 transition metals missed by 0.4 eV per atom on average, and a compound carries its elements' errors in proportion.", "Without spin–orbit coupling, which lowers free atoms of Tl, Pb, Bi and Po, the cohesive energy is too high.", "A label such as O1 counts that element's sites, in the structure's order.", "Our list of phases has no other structure of this formula, so none was compared.", "The gap in r²SCAN is typically 20 to 30% too narrow, by our tests."], "values": {"formation_energy_eV_per_atom": -1.688, "energy_above_hull_meV_per_atom": 1, "cohesive_energy_eV_per_atom": 4.4, "band_gap_eV": 2.43, "gap_is_direct": false, "least_direct_gap_eV": 2.6, "density_g_per_cm3": 4.39, "volume_Å3_per_atom": 16.44, "magnetic_order": "none", "formation_energy_with_spin_orbit_eV_per_atom": -1.679, "band_gap_with_spin_orbit_eV": 2.43, "least_direct_gap_with_spin_orbit_eV": 2.59, "dimensions_of_bonding": 3, "is_polar": false, "nearest_neighbours_Å": {"Cr–O": 1.6, "Tl–O": 2.22, "Rb–O": 3.11}, "neighbours": {"Rb": "12 O (6 at 3.11 and 6 at 3.18 Å) [distorted RbO₁₂ cuboctahedron]", "Tl": "6 O at 2.22 Å [TlO₆ octahedron, angles 85 to 95°]", "Cr": "4 O (1 at 1.60 and 3 at 1.66 Å) [CrO₄ tetrahedron]", "O1": "1 Cr at 1.60 Å and 3 Rb at 3.11 Å", "O2": "1 Cr at 1.66 Å, 1 Tl at 2.22 Å (Cr–O–Tl 136°) and 1 Rb at 3.18 Å"}, "shortest_distances_of_other_pairs_Å": {"Tl–Cr": 3.6, "Rb–Cr": 3.74}, "lowest_mixture_of_other_formulas": [{"formula": "TlCrO4", "space_group": "Pnma", "share_of_atoms": 0.5, "formation_energy_eV_per_atom": -1.513, "structure_is_from": "the Materials Project"}, {"formula": "Rb2Cr2O7", "space_group": "C2/c", "share_of_atoms": 0.458, "formation_energy_eV_per_atom": -2.033, "structure_is_from": "the Materials Project"}, {"formula": "O2", "space_group": "C2/m", "share_of_atoms": 0.042, "formation_energy_eV_per_atom": -0.028, "structure_is_from": "the Materials Project"}], "energy_above_that_mixture_meV_per_atom": 1}, "structure": {"cell": {"a": 5.302, "c": 8.104}, "sites": [["Rb", "1a", 0, 0, 0], ["Tl", "1b", 0, 0, 0.5], ["Cr", "2d", "1/3", "2/3", 0.2651], ["O", "2d", "1/3", "2/3", 0.0679], ["O", "6g", 0.0581, 0.3524, 0.3291]], "relaxed_in": "r²SCAN", "before_relaxation": {"source": "a calculated one from the Alexandria database", "space_group": "P-3", "cell": {"a": 5.443, "c": 8.374}, "sites": [["Rb", "1a", 0, 0, 0], ["Tl", "1b", 0, 0, 0.5], ["Cr", "2d", "1/3", "2/3", 0.2694], ["O", "2d", "1/3", "2/3", 0.0751], ["O", "6g", 0.0684, 0.3505, 0.3312]]}}, "notes_on_the_results": {"notes": ["Through its 6 O, Tl shares corners with 6 Cr. Through its 4 O, Cr shares corners with 3 Tl. That count leaves out Rb.", "The formation energy is relative to bcc Rb, hcp Tl, antiferromagnetic bcc Cr and O₂ molecules.", "No moments survive from a start with parallel spins.", "The band gap is indirect, from A to a point near k = (0.65, −0.34, 0.31). The least direct gap lies at a point near k = (0.64, −0.28, 0.33). Here k is in the reciprocal axes of the conventional cell."]}, "run_times": {"relaxation_and_ground_state": ["The learned potential PET-OMat, first guess at the structure, which DFT may not use (12 atoms): 9 s on 4 vCPUs (AMD EPYC).", "r²SCAN single point, 3 runs (12 atoms): from 7 s (48 k-points, spin-polarised) to 14 s (192 k-points) on 4 vCPUs (Intel Xeon), summing to 28 s.", "r²SCAN relaxation (12 atoms, 48 k-points, 8 steps): 16 s on 4 vCPUs (Intel Xeon).", "r²SCAN single point with band energies, 3 runs (12 atoms, 48 k-points): from 8 s (bands at 7 k-points) to 14 s (bands at 54 k-points) on 4 vCPUs (Intel Xeon), summing to 34 s.", "r²SCAN+SOC single point with band energies (12 atoms, 36 k-points, bands at 12 k-points): 8 s on 16 vCPUs (Intel Xeon).", "Together these used 7.9 vCPU-minutes."]}}